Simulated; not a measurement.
{"formula": "SrHfO3", "space_group": "P4/mbm", "property": "refractive index and optical absorption", "method": {"name": "r²SCAN by independent particles, moved to HSE06's gap, without excitons, local fields, phonons or spin–orbit coupling", "program": "dft", "known_error": "In our tests on 54 crystals with direct gaps over 1.2 eV, it missed the refractive index measured below the gap by 3% on average, while Abbe numbers were about a quarter too high, and absorption near the edge was often only half the measured."}, "notes": ["The remaining notes are on the crystal's structure and ground state.", "The gap in r²SCAN is typically 20 to 30% too narrow, by our tests."], "caution": "Some of these results are doubtful; see the notes after them.", "values": {"refractive_index_at_long_wavelengths": 1.95, "electronic_permittivity": 3.82, "refractive_index_at_589_nm": 1.99, "refractive_index_at_589_nm_by_polarisation": {"across c": 1.98, "along c": 1.99}, "birefringence_at_long_wavelengths": 0.01, "birefringence_at_589_nm": 0.01, "abbe_number": 44, "onset_of_direct_absorption_at_1_per_μm_eV": 5.64, "onset_above_band_gap_eV": 0.33, "onset_of_direct_absorption_at_10_per_μm_eV": 6.19, "direct_absorption_at_589_nm_per_μm": 0, "efficiency_of_an_ideal_solar_cell_0.5_μm_thick_by_direct_absorption_percent": 0.0}, "structure": {"cell": {"a": 5.748, "c": 4.152}, "sites": [["Sr", "2c", 0, 0.5, 0.5], ["Hf", "2a", 0, 0, 0], ["O", "2b", 0, 0, 0.5], ["O", "4g", 0.1983, 0.6983, 0]], "relaxed_in": "r²SCAN", "starting_structure": "a calculated one from the Materials Project"}, "ground_state": {"method": "r²SCAN", "program": "dft", "energy_above_hull_meV_per_atom": 13, "magnetic_order": "none"}, "notes_on_the_results": {"notes": ["Every transition is moved up by 1.06 eV, which makes the least direct gap 5.48 eV, as in HSE06. The band gap in HSE06 is 5.31 eV, and without phonons nothing is absorbed between the two.", "The transition across r²SCAN's least direct gap, at Γ, is weak: its Kane energy 2|p|²/m is 0.20 eV, as a mean over polarisations (0.00 across c and 0.61 along c). Several states lie at each end, and the Kane energy is summed over those at one end. The first transition at that point whose mean Kane energy is 1 eV or more lies 0.10 eV higher.", "The polarisations' onsets lie close together: their spread, from where one reaches 1 per μm to where all do, is 0.06 eV.", "Up to 12 eV, the mean ε₂, smoothed, has peaks of 7.5 at 8.7 eV and 4.0 at 10.0 eV.", "Spin–orbit coupling, which is left out, narrows the least direct gap by 0.15 eV, and may move the onsets by as much.", "The onsets share the error of HSE06's gap. In our tests on crystals other than halides to which it gave 4 to 6 eV, HSE06 missed 14 measured band gaps by 0.4 eV on average, nearly always too narrow, and 28 edges of absorption by as much, either way.", "The remaining notes are on the crystal's structure and ground state.", "The crystal lies 13 meV per atom above another structure of this formula, one from the Materials Project in space group Pnma."]}, "run_times": {"this_property": ["HSE06 single point with band energies (10 atoms, 54 k-points, bands at 4 k-points): 12 s on 16 vCPUs (AMD EPYC).", "r²SCAN single point with independent-particle optics, 2 runs (10 atoms, 175 k-points): 13 s (1 k-point for the optics, 38 empty bands) and 3.4 min (51 empty bands) on 4 vCPUs (AMD EPYC).", "Together these used 18 vCPU-minutes."]}}